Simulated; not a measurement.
{"formula": "IrSnP", "space_group": "P2_1/c", "property": "Bader charges", "method": {"name": "r²SCAN, with Bader's analysis of the density", "program": "our DFT code", "known_error": "In our tests on over 100 crystals, our DFT code's and VASP's mean charges of an element differed by 0.01 e in the median, and by about 0.3 e at most, in perchlorates, where our DFT code's match a calculation with all the electrons."}, "notes": ["A Bader charge is not an oxidation state: in a salt it's usually smaller, and in an alloy it also counts how the atoms share the space.", "Our own script averages the atoms' charges, and gives any maximum of the density on a bond between two like atoms of a non-metal or metalloid to those atoms.", "Electrons between the atoms, as in an electride, count as an atom's unless the density has a maximum there.", "The values leave out spin–orbit coupling."], "values": {"mean_charges_e": {"Ir": -0.68, "Sn": 0.78, "P": -0.1}, "mean_basin_volumes_Å3": {"Ir": 20.2, "Sn": 20.0, "P": 16.9}}, "structure": {"cell": {"a": 6.252, "b": 6.162, "c": 6.329, "beta": 110.45}, "sites": [["Ir", "4e", 0.1956, 0.0274, 0.194], ["Sn", "4e", 0.3509, 0.6254, 0.1278], ["P", "4e", 0.1472, 0.1371, 0.8318]], "relaxed_in": "r²SCAN", "starting_structure": "a calculated one from the Alexandria database"}, "ground_state": {"method": "r²SCAN", "program": "our DFT code", "energy_above_hull_meV_per_atom": 83, "magnetic_order": "none"}, "run_times": {"this_property": ["Our DFT code, r²SCAN single point with Bader charges (12 atoms, 392 k-points): 14 s on 16 vCPUs (AMD EPYC)."]}}